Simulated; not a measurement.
{"formula": "Fr2AuCl5", "space_group": "I4mm", "property": "Mössbauer parameters", "of": {"nucleus": "197Au"}, "method": {"name": "r²SCAN+rVV10", "program": "dft", "known_error": "Those of linear gold(I) were 11 to 38% too small, and those of square-planar gold(III) up to 1.9 mm/s off, most of all where the measured one is near zero."}, "notes": ["Spin–orbit coupling is left out, which can move the gradients at and beside Au. In our tests it moved some heavy elements' by next to nothing, and Bi's in Bi₂Se₃ by over half.", "The remaining notes are on the crystal's structure and ground state.", "Nearly all the compounds of Fr from which the hull is built are copies of like elements' compounds, so a missing competing phase is likelier than usual."], "caution": "The crystal's structure or ground state is in some doubt; see the notes after the results.", "structure": {"cell": {"a": 7.148, "c": 10.593}, "sites": [["Fr", "4b", 0, 0.5, 0], ["Au", "2a", 0, 0, 0.2412], ["Cl", "2a", 0, 0, 0.9621], ["Cl", "8c", 0.2292, 0.2292, 0.2537]], "relaxed_in": "r²SCAN+rVV10", "starting_structure": "a guess, made by putting other elements into another crystal's structure, with its cell estimated from like compounds, by learned potentials and a fit to DFT's volumes"}, "values": {"sites": {"Au": {"isomer_shift_mm_per_s": null, "quadrupole_splitting_mm_per_s": -1.09, "Vzz_1e21_V_per_m2": -10.3, "asymmetry": 0, "Vzz_axis": "along c"}}}, "ground_state": {"method": "r²SCAN+rVV10", "program": "dft", "energy_above_hull_meV_per_atom": 23, "magnetic_order": "none"}, "notes_on_the_results": {"notes": ["The parameters are for atoms at rest. Velocities are for the γ ray of 77.3 keV. The splitting has the sign of eQVzz, for the ground level's tabulated quadrupole moment Q of +547 mb (Stone, IAEA, INDC(NDS)-0833, 2021).", "At Au the isomer shift comes out as −0.01 mm/s.", "By Löwdin's projections in the DFT code, Au's d orbitals hold 9.26 electrons, and dxy + dx²−y² − (dxz + dyz)/2 − dz² is −0.59, with z along the axis of Vzz. These counts move charge from anions to cations, so they compare only between sites with like neighbours, and to about 0.03 electron. A positive imbalance makes Vzz more positive, but uneven p orbitals, which aren't counted, often outweigh it.", "The isomer shift is against a source in Pt, from the density at the nucleus by a straight line that is fitted to the measured shifts of 12 sites. It misses those by nearly a fifth of their range, so the shift isn't given as a value.", "The remaining notes are on the crystal's structure and ground state.", "In our tests on compounds of Rh, Ir, Pd, Pt or Au with oxygen or a halogen, so narrow a gap in r²SCAN+rVV10 was typically 45 to 65% narrower than HSE06's, which may itself be too wide."]}, "run_times": {"this_property": ["r²SCAN+rVV10 single point with electric field gradients (8 atoms, 144 k-points): 8 s on 4 vCPUs (Intel Xeon).", "r²SCAN+rVV10 single point (8 atoms, 144 k-points): 55 s on 4 vCPUs (Intel Xeon).", "Together these used 4.2 vCPU-minutes."]}}